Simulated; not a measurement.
{"material": "amorphous SiO₂/largely crystalline HfO₂ with an oxide layer of 50% Gd and 50% Tm", "family": "dipole layers between amorphous silica and largely crystalline hafnia", "design": {"dopant": "Tm", "codopant": "Gd", "share": 50}, "added_cations_1e14_per_cm2": {"Gd": 3.63, "Tm": 3.63}, "method": "Learned potentials made this structure. NEP89 quenched the two films, and PET-MAD relaxed them, and then, with every mass set to 25 u, melted the middle of the stack at 5000 K, held it at 3200 K for 4.5 ps, cooled it to 1400 K in 9 ps and then to 100 K, and relaxed it. r²SCAN in VASP at 420 eV (PAW, Γ point, dipole correction) then relaxed it for up to 12 steps, towards 0.12 eV/Å. Atoms tagged 0 stayed where the potentials put them, and those tagged 2 moved as one body. A threshold shift is the vacuum step of a blank, which is the same stack with a layer of HfO₂, less this stack's. The learned potential is poor for open 4f shells, so it melted Y in place of Gd, and only the DFT relaxation tells the two apart. There Gd is trivalent, with its 4f electrons held in the core, so their levels are left out of the gap. The learned potential is poor for open 4f shells, so it melted Lu in place of Tm, and only the DFT relaxation tells the two apart. There Tm is trivalent, with its 4f electrons held in the core, so their levels are left out of the gap. Our DFT code has no PAW file of Eu, Gd or Yb with 4f in the core, so VASP calculated these cells. The undoped ones are our DFT code's.", "check_against_measurements": "This method missed its check: for six elements, differences between mean shifts were 0.32 V off, where 0.25 was allowed and predicting no change gives 0.44. That supports a large change's direction, and not its size. The other quantities are unchecked. Measured with Gd alone, in other stacks: about −0.35 V from a cap of unknown dose, though +0.11 V without the gate's silicon overlayer (Caraveo-Frescas et al., Applied Physics Letters, 2012). No measured shift was compared for Tm.", "limits": "There is no silicon channel, gate metal or fixed charge, and the layer was put at the interface by hand. The potentials have no explicit long-range electrostatics. PET-MAD's energies favour large dipoles more than r²SCAN's do, so it probably exaggerates differences between layers. The slab's free faces can set its gap. The melt's height is fixed by an assumed volume for each oxide, which the added thickness mostly repeats.", "note": "This is one small glass. Its step scatters from glass to glass by 0.6 to 1.2 V, depending on the layer, so only the mean of many is a prediction. A state's shares are of its weight inside VASP's PAW spheres, and another division would give other shares.", "caution": "Some of these results are doubtful; see the notes after them.", "zero_of_the_shifts": "The blank only adds HfO₂ to HfO₂, which should shift nothing, yet its vacuum step lies 0.26 ± 0.05 V from that of the stack with no layer, for an unknown cause. So the zero of these shifts is unsure by about that much, and those from the blank were mostly more negative than the measured ones.", "threshold_shift_of_all_cells_V": {"mean": -0.281, "standard_error": 0.082, "cells": 128, "mean_from_the_stack_with_no_layer": -0.016}, "r2SCAN": {"vacuum_step_hafnia_less_silica_eV": -1.869, "slab_gap_eV": 4.106, "highest_filled_state_shares": {"O": 0.98, "Si": 0.01, "Hf": 0.0, "Gd": 0.0, "Tm": 0.01}, "lowest_empty_state_shares": {"O": 0.14, "Si": 0.0, "Hf": 0.85, "Gd": 0.0, "Tm": 0.01}, "threshold_shift_V": 0.298, "largest_force_left_eV_per_angstrom": 0.532, "dopants": {"Gd": {"effective_coordination_number": 5.47, "oxygen_bond_angstrom": 2.273, "share_of_its_oxygens_on_Si": 0.42, "share_of_its_oxygens_on_Hf": 0.68}, "Tm": {"effective_coordination_number": 4.98, "oxygen_bond_angstrom": 2.213, "share_of_its_oxygens_on_Si": 0.3, "share_of_its_oxygens_on_Hf": 0.74}}, "Si_O_Si_bridges": 42, "oxygens_on_one_Si": 12, "O_O_bonds": 0}, "structure_from_the_learned_potentials": {"cell_angstrom": [10.5, 10.5, 29.0], "elements": "O Si Si O O Si Si O O Si O O O O O O Si Si O O O O O Si O O O O O Si O O Si Si Si O O O O O Si O Si O O Si O Si O O O O O O Si Si Si O Si O Si O O O O O Si Si Si O O O O O O O Hf O O Hf Hf O Hf O Hf O O Hf O O O Hf O O Hf O Hf O O Hf O O O O Hf O O O Hf Hf O O O Hf O Hf O Hf O O O Hf O Hf O Hf O O O Hf O O Hf O O Hf O Hf O O O Hf O O O O O O Gd Gd O Tm O Gd Gd O Tm Tm O O O Tm O O", "tags": "01110110100100100000110011110000010110001101001101000110001101001101100012212112121121211212222111121122221221122221211121122112121112212211212211111111111111111111", "positions_angstrom": [[3.617, 1.126, 7.285], [1.422, 1.677, 10.808], [6.807, 1.659, 10.85], [8.064, 1.032, 10.094], [2.63, 7.328, 5.459], [3.758, 9.411, 13.985], [5.2, 9.794, 11.659], [6.095, 4.151, 5.696], [6.441, 9.661, 12.709], [1.507, 3.139, 6.081], [9.418, 0.23, 5.912], [1.954, 8.087, 9.999], [2.141, 4.634, 5.842], [0.182, 6.115, 5.904], [5.37, 5.832, 13.15], [10.441, 2.784, 5.749], [6.279, 2.517, 5.886], [1.749, 6.162, 6.235], [7.219, 9.412, 6.764], [8.988, 1.961, 7.835], [1.407, 0.762, 12.184], [9.126, 9.014, 13.276], [2.459, 2.173, 5.185], [8.832, 9.543, 6.865], [2.928, 6.462, 11.877], [4.879, 8.41, 10.947], [0.595, 5.93, 10.547], [2.51, 9.964, 14.804], [9.32, 8.074, 6.469], [2.61, 7.685, 8.554], [4.846, 8.746, 6.226], [6.202, 2.205, 7.485], [6.778, 5.261, 6.686], [9.417, 7.677, 12.455], [9.443, 6.507, 6.84], [0.142, 1.249, 9.878], [5.59, 0.592, 10.782], [1.699, 2.822, 7.676], [9.465, 6.393, 8.472], [7.808, 2.2, 5.434], [1.568, 7.036, 11.204], [5.977, 6.09, 10.443], [3.26, 8.761, 6.002], [8.66, 4.882, 10.602], [5.09, 1.649, 5.169], [9.194, 1.832, 6.211], [2.71, 1.63, 9.773], [6.549, 9.722, 14.33], [9.324, 9.931, 8.364], [5.001, 10.136, 14.787], [3.969, 6.852, 8.868], [2.619, 8.9, 7.48], [6.53, 4.688, 8.186], [0.653, 7.752, 12.415], [3.779, 6.31, 13.269], [3.077, 2.262, 8.312], [6.088, 8.315, 7.132], [6.265, 6.781, 6.641], [9.527, 6.106, 10.074], [2.467, 2.665, 15.021], [3.602, 1.123, 5.654], [1.373, 3.115, 11.558], [8.343, 5.433, 6.342], [1.749, 6.509, 7.842], [4.772, 10.447, 17.51], [9.03, 7.478, 10.891], [5.746, 3.326, 8.563], [9.303, 0.921, 9.056], [5.247, 7.323, 9.792], [5.972, 8.356, 8.764], [3.092, 10.142, 5.152], [4.138, 3.494, 8.412], [4.28, 9.784, 20.043], [0.128, 7.886, 21.825], [0.176, 9.637, 23.78], [9.939, 5.679, 19.415], [1.542, 9.635, 22.305], [2.115, 7.911, 18.157], [7.293, 9.635, 20.28], [6.791, 2.629, 22.323], [0.934, 6.159, 18.161], [5.38, 0.884, 21.835], [8.442, 0.99, 19.832], [1.988, 2.63, 20.245], [9.383, 4.38, 23.415], [5.34, 5.755, 16.34], [8.235, 9.633, 23.845], [1.145, 2.58, 13.496], [2.335, 6.12, 20.174], [7.902, 4.378, 22.036], [3.028, 5.336, 14.27], [6.791, 6.13, 22.323], [2.978, 9.634, 23.839], [8.237, 6.133, 23.845], [1.542, 2.634, 22.302], [4.912, 7.562, 18.832], [3.224, 8.009, 19.854], [10.251, 1.277, 14.162], [7.567, 0.253, 15.002], [6.794, 9.631, 22.318], [4.328, 2.32, 19.424], [1.764, 9.582, 20.15], [5.421, 2.629, 23.795], [5.375, 4.378, 21.837], [1.541, 6.136, 22.304], [2.657, 7.886, 22.021], [7.285, 8.135, 18.072], [7.905, 7.881, 22.031], [9.381, 7.882, 23.415], [5.97, 2.764, 18.34], [7.068, 2.703, 20.262], [5.377, 7.874, 21.836], [8.236, 2.628, 23.848], [9.383, 0.882, 23.414], [5.422, 6.127, 23.796], [6.583, 6.104, 14.86], [0.125, 4.384, 21.823], [2.946, 0.868, 19.731], [2.393, 4.582, 18.059], [8.101, 6.376, 16.211], [0.178, 2.635, 23.78], [0.744, 9.517, 17.97], [6.782, 8.224, 14.915], [4.124, 4.383, 23.417], [5.42, 9.631, 23.786], [8.59, 4.269, 19.847], [0.67, 5.667, 16.316], [2.659, 0.883, 22.019], [9.658, 10.059, 19.089], [4.124, 7.882, 23.417], [5.032, 4.722, 18.938], [7.326, 6.158, 20.083], [5.861, 9.518, 18.756], [2.655, 4.387, 22.021], [0.177, 6.133, 23.781], [6.31, 6.12, 18.19], [0.13, 0.889, 21.823], [4.125, 0.882, 23.415], [8.805, 6.462, 13.34], [7.441, 4.272, 18.138], [7.908, 0.881, 22.028], [3.269, 4.202, 19.797], [2.978, 2.634, 23.832], [2.978, 6.136, 23.836], [6.197, 3.013, 10.099], [0.032, 9.562, 16.114], [10.048, 7.781, 18.011], [7.064, 0.958, 18.356], [0.522, 9.87, 13.816], [8.574, 8.55, 16.304], [7.495, 4.356, 14.437], [8.772, 7.892, 19.781], [10.096, 3.711, 13.886], [3.541, 1.002, 16.186], [8.309, 2.249, 14.132], [2.089, 0.621, 17.927], [9.594, 5.354, 14.983], [3.364, 4.382, 16.089], [7.189, 2.369, 12.254], [9.542, 2.592, 19.491], [3.837, 10.058, 12.504], [6.925, 4.741, 11.654], [4.822, 2.812, 16.672], [3.879, 7.815, 13.949]]}, "structure_after_r2SCAN": {"cell_angstrom": [10.5, 10.5, 29.0], "elements": "O Si Si O O Si Si O O Si O O O O O O Si Si O O O O O Si O O O O O Si O O Si Si Si O O O O O Si O Si O O Si O Si O O O O O O Si Si Si O Si O Si O O O O O Si Si Si O O O O O O O Hf O O Hf Hf O Hf O Hf O O Hf O O O Hf O O Hf O Hf O O Hf O O O O Hf O O O Hf Hf O O O Hf O Hf O Hf O O O Hf O Hf O Hf O O O Hf O O Hf O O Hf O Hf O O O Hf O O O O O O Gd Gd O Tm O Gd Gd O Tm Tm O O O Tm O O", "tags": "01110110100100100000110011110000010110001101001101000110001101001101100012212112121121211212222111121122221221122221211121122112121112212211212211111111111111111111", "positions_angstrom": [[3.617, 1.126, 7.285], [1.412, 1.639, 10.766], [6.787, 1.64, 10.808], [8.065, 1.002, 10.1], [2.63, 7.328, 5.459], [3.638, 9.422, 13.905], [5.155, 9.813, 11.607], [6.095, 4.151, 5.696], [6.371, 9.721, 12.705], [1.507, 3.139, 6.081], [9.418, 0.23, 5.912], [1.89, 8.065, 9.982], [2.141, 4.634, 5.842], [0.182, 6.115, 5.904], [5.261, 5.839, 13.118], [10.441, 2.784, 5.749], [6.279, 2.517, 5.886], [1.749, 6.162, 6.235], [7.219, 9.412, 6.764], [8.988, 1.961, 7.835], [1.317, 0.691, 12.12], [9.004, 8.607, 13.504], [2.459, 2.173, 5.185], [8.832, 9.543, 6.865], [2.867, 6.418, 11.784], [4.843, 8.405, 10.941], [0.545, 5.845, 10.502], [2.374, 9.974, 14.695], [9.32, 8.074, 6.469], [2.61, 7.685, 8.554], [4.846, 8.746, 6.226], [6.202, 2.205, 7.485], [6.778, 5.261, 6.686], [9.285, 7.466, 12.412], [9.443, 6.507, 6.84], [0.145, 1.246, 9.826], [5.567, 0.574, 10.702], [1.699, 2.822, 7.676], [9.465, 6.393, 8.472], [7.808, 2.2, 5.434], [1.493, 6.971, 11.141], [6.011, 6.109, 10.461], [3.26, 8.761, 6.002], [8.622, 4.788, 10.499], [5.09, 1.649, 5.169], [9.194, 1.832, 6.211], [2.721, 1.608, 9.768], [6.38, 9.61, 14.323], [9.324, 9.931, 8.364], [4.858, 10.067, 14.833], [3.969, 6.852, 8.868], [2.619, 8.9, 7.48], [6.53, 4.688, 8.186], [0.519, 7.619, 12.361], [3.679, 6.311, 13.193], [3.077, 2.262, 8.312], [6.088, 8.315, 7.132], [6.265, 6.781, 6.641], [9.486, 6.027, 10.024], [2.208, 2.677, 14.959], [3.602, 1.123, 5.654], [1.355, 3.068, 11.539], [8.343, 5.433, 6.342], [1.749, 6.509, 7.842], [4.369, 10.834, 17.844], [8.959, 7.415, 10.828], [5.746, 3.326, 8.563], [9.29, 0.917, 9.044], [5.254, 7.317, 9.791], [5.972, 8.356, 8.764], [3.092, 10.142, 5.152], [4.138, 3.494, 8.412], [4.052, 9.654, 19.996], [-0.152, 7.832, 21.644], [-0.104, 9.583, 23.598], [9.633, 5.61, 19.213], [1.262, 9.581, 22.124], [1.894, 7.875, 18.012], [6.975, 9.603, 20.104], [6.511, 2.574, 22.142], [0.7, 6.134, 18.055], [5.1, 0.829, 21.654], [8.198, 0.966, 19.664], [1.742, 2.523, 20.083], [9.103, 4.326, 23.234], [5.14, 5.731, 16.27], [7.955, 9.579, 23.664], [0.958, 2.464, 13.424], [1.99, 6.096, 20.024], [7.622, 4.324, 21.855], [2.889, 5.363, 14.186], [6.511, 6.076, 22.142], [2.698, 9.579, 23.658], [7.957, 6.079, 23.664], [1.262, 2.58, 22.121], [4.628, 7.585, 18.656], [2.95, 7.956, 19.722], [10.068, 1.131, 14.033], [7.439, 0.048, 15.076], [6.514, 9.576, 22.138], [4.11, 2.404, 19.47], [1.542, 9.537, 19.98], [5.141, 2.575, 23.614], [5.096, 4.324, 21.656], [1.261, 6.081, 22.124], [2.377, 7.832, 21.84], [7.007, 8.092, 17.933], [7.626, 7.826, 21.85], [9.101, 7.828, 23.234], [5.658, 2.694, 18.247], [6.811, 2.642, 20.113], [5.097, 7.82, 21.655], [7.956, 2.574, 23.667], [9.103, 0.828, 23.233], [5.142, 6.073, 23.614], [6.427, 5.99, 14.832], [-0.154, 4.33, 21.642], [2.851, 0.8, 19.519], [2.075, 4.513, 17.978], [8.03, 6.35, 16.003], [-0.102, 2.581, 23.599], [0.531, 9.487, 17.917], [6.533, 8.08, 14.796], [3.844, 4.329, 23.236], [5.14, 9.577, 23.605], [8.289, 4.225, 19.675], [0.559, 5.684, 16.181], [2.38, 0.829, 21.838], [9.376, 10.003, 18.958], [3.844, 7.828, 23.236], [4.683, 4.744, 18.821], [7.04, 6.102, 19.958], [5.595, 9.49, 18.659], [2.375, 4.333, 21.84], [-0.103, 6.079, 23.6], [5.964, 6.079, 18.129], [-0.15, 0.834, 21.642], [3.846, 0.828, 23.234], [8.57, 6.156, 13.049], [7.099, 4.224, 18.017], [7.628, 0.827, 21.847], [2.948, 4.131, 19.7], [2.699, 2.58, 23.65], [2.699, 6.082, 23.655], [6.204, 2.996, 10.081], [-0.077, 9.532, 16.036], [9.848, 7.754, 17.926], [6.845, 0.944, 18.173], [0.396, 9.717, 13.749], [8.422, 8.528, 16.151], [7.347, 4.253, 14.454], [8.499, 7.837, 19.609], [9.91, 3.576, 13.813], [3.243, 1.023, 16.108], [8.134, 2.13, 14.162], [1.793, 0.608, 17.817], [9.471, 5.287, 14.846], [3.086, 4.42, 16.016], [7.131, 2.291, 12.247], [9.244, 2.565, 19.271], [3.81, 10.13, 12.464], [6.984, 4.765, 11.703], [4.537, 2.837, 16.591], [3.706, 7.836, 13.825]]}, "notes_on_the_results": {"known_limit": "Where our DFT code holds a lanthanide's 4f shell in the core, it uses pslibrary's PAW files with an added f projector. That projector was set by agreement with VASP, so a repeat in VASP isn't wholly independent. "}, "run_times": ["melt and quench of 2 cells with the learned potential PET-MAD, 64 runs (164 atoms): 3,252 to 5,712 s each on 4 vCPUs (AMD EPYC, Intel Xeon).", "r²SCAN relaxation in VASP, 128 runs (164 atoms): 1,380 to 11,804 s each on 16 vCPUs (AMD EPYC, Intel Xeon).", "HSE06 single point in VASP, 4 runs (164 atoms): 1,364 to 2,276 s each on 16 vCPUs (AMD EPYC)."]}